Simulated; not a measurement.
{"reaction": "GaEt3(NMe3) → GaEt3 + NMe3", "what": "Loss of NMe3 from triethyl(trimethylamine)gallium as a neutral molecule, in the gas", "ligands": {"Et": "ethyl", "NMe3": "trimethylamine"}, "about": "Each species is calculated as one uncharged molecule in vacuum, in its lowest form found, whatever its form in a real solid, liquid or vapour. Molecules are chosen to fill series, and some have never been made.", "series": ["Loss of L from GaEt3L as a neutral molecule, in the gas", "Loss of NMe3 from Ga(NMe3)Z3 as a neutral molecule, in the gas"], "method": {"program": "The DFT code, in Gaussian basis sets, with all electrons and scalar relativity (X2C).", "structures": "Shapes, conformers and spins were searched with the learned potential OrbMol-v2. The lowest few of each spin were then relaxed in PBE0-D3(BJ), which also gave the harmonic vibrations. That used x2c-TZVPPall on C and H, and the energies' basis on other atoms.", "energies": "Single points on those structures, each with a search for lower electronic states, in x2c-TZVPPall (quadruple zeta from K on) with added diffuse functions, and with no counterpoise correction. Open shells are unrestricted, and so is a singlet where that lowers it. Each species has the spin that is lowest in ωB97M-V, which is the main method. ωB97M(2) is a double hybrid.", "CCSD(T)": "On restricted Hartree–Fock orbitals, in x2c-TZVPPall, plus MP2's change on going to x2c-QZVPPall with added diffuse functions. Hf to Hg instead have cc-pwCVTZ-PP and cc-pwCVQZ-PP, with core potentials. The valence is correlated, with any shells just under it, and the rest is frozen. It isn't extrapolated to a complete basis.", "thermal_terms": "An ideal gas at 1 bar, of rigid rotors with PBE0-D3(BJ)'s unscaled harmonic vibrations. The entropy of modes under about 100 cm⁻¹ is damped by Grimme's formula. Only one conformer counts, so entropies and free energies of floppy molecules are rough. All the methods share these terms, and the spin–orbit shift.", "charges_and_bond_orders": "Intrinsic charges and spin populations come from the DFT code's own form of intrinsic atomic orbitals, and bond orders are Wiberg–Mayer indices in similar orbitals.", "spin_orbit_coupling": "Only degenerate radicals' first-order lowering is counted, from their PBE0 orbitals, or for a free atom from the DFT code's built-in PBE atom."}, "check_against_measurements": "On 25 measured binding enthalpies of neutral ligands (mostly CO on transition metals, and amines and ethers on group 13), ωB97M-V is off by a mean of 13 kJ/mol (12%), and misses the marks that were set beforehand. Its changes between like molecules are 52% off, and 23 of the 27 clear ones have the right sign. The other methods' mean errors are PBE0-D3(BJ) 14% (a miss), r²SCAN-D4 17% (a miss), ωB97M(2) 27% (a miss), CCSD(T) 9.9% on 18. CCSD(T)'s leaves out 2 cases with a free Cu atom or opposed spins, withheld by a rule made after this check showed that such values can be far off.", "check_of_the_search": "Of 139 random reactions that were searched again, with 2.5 times the effort and other random starts, 0 of 263 species and 2 of 32 saddles came out over 4 kJ/mol lower. The largest fall in a barrier was 41 kJ/mol (13%). The reaction enthalpies moved by a mean of 0.1 kJ/mol (0.04%). That leaves out 1 whose repeat hadn't ended.", "products_less_reactants": {"enthalpy_at_298_K_kJ_per_mol": {"ωB97M-V": 84.8, "PBE0-D3(BJ)": 78.1, "r²SCAN-D4": 81.3, "ωB97M(2)": 87.1, "CCSD(T)": 90.7}, "agreement": "The 5 values agree on its sign. They span 13 kJ/mol, or 15% of ωB97M-V's.", "its_parts_kJ_per_mol": {"ωB97M-V electronic energy": 93.8, "spin–orbit shift": 0.0, "PBE0-D3(BJ) zero-point energy": -10.0, "heating to 298 K": 1.1}, "PBE0-D3(BJ)_entropy_at_298_K_J_per_mol_K": 171, "ωB97M-V_Gibbs_energy_at_1_bar_kJ_per_mol": {"298 K": 34, "500 K": -1, "700 K": -34}, "D3(BJ)_dispersion's_part_of_PBE0's_value_kJ_per_mol": 28.7}, "the_broken_bond_in_PBE0-D3(BJ)": {"ligand": "NMe3", "distances_Å": {"Ga–N": 2.207}, "bond_order": 0.38, "relaxed_force_constant_N_per_m": 65, "ligand's_intrinsic_charge_e": 0.26, "ligand's_Bader_charge_e": 0.1, "electronic_energy_to_part_the_unrelaxed_fragments_kJ_per_mol": 113, "their_relaxation_afterwards_kJ_per_mol": {"the rest": -23, "the ligand": -2}}, "ceilings_on_the_rate": {"method": "A rough ceiling, as no path was searched: the equilibrium constant, times the rate at which the two products would rejoin if every collision of hard spheres 5 Å across did so, and at most kT/h. A barrier to rejoining, a change of spin or the need to line up makes the real rate lower, perhaps by powers of ten. It's the forward rate alone, in the high-pressure limit, so a small molecule at a reactor's pressure can be far slower, and a surface far faster. The rates aren't checked against measurements, and an error of 10 kJ/mol changes one 8-fold at 300 °C. The methods share their entropies, whose error can be tenfold too, and isn't in the spread.", "200 °C": {"log10_of_the_rate_per_s": {"ωB97M-V": 9.4, "PBE0-D3(BJ)": 10.1, "r²SCAN-D4": 9.7, "ωB97M(2)": 9.1, "CCSD(T)": 8.7}, "spread_across_methods_in_powers_of_ten": 1.4, "in_ωB97M-V": {"set_by": "the products' parting", "ΔH_kJ_per_mol": 82, "log10_of_the_prefactor_of_exp(−ΔH/RT)_per_s": 18.4}}, "300 °C": {"log10_of_the_rate_per_s": {"ωB97M-V": 10.9, "PBE0-D3(BJ)": 11.5, "r²SCAN-D4": 11.2, "ωB97M(2)": 10.7, "CCSD(T)": 10.4}, "spread_across_methods_in_powers_of_ten": 1.1, "in_ωB97M-V": {"set_by": "the products' parting", "ΔH_kJ_per_mol": 81, "log10_of_the_prefactor_of_exp(−ΔH/RT)_per_s": 18.3}}, "400 °C": {"log10_of_the_rate_per_s": {"ωB97M-V": 12.0, "PBE0-D3(BJ)": 12.5, "r²SCAN-D4": 12.3, "ωB97M(2)": 11.8, "CCSD(T)": 11.5}, "spread_across_methods_in_powers_of_ten": 1.0, "in_ωB97M-V": {"set_by": "the products' parting", "ΔH_kJ_per_mol": 79, "log10_of_the_prefactor_of_exp(−ΔH/RT)_per_s": 18.1}}}, "species": [{"species": "GaEt3(NMe3)", "name": "triethyl(trimethylamine)gallium", "formula": "C9H24GaN", "spin": "singlet", "starts_relaxed": {"by the learned potential": 52, "by DFT, until clearly higher": 2}, "in_PBE0-D3(BJ)": {"bonds_to_the_centre": [{"ligand": "Et", "count": 3, "distances_Å": {"Ga–C": 1.995}, "bond_order": 0.83, "relaxed_force_constant_N_per_m": 204, "ligand's_intrinsic_charge_e": -0.33}, {"ligand": "NMe3", "count": 1, "distances_Å": {"Ga–N": 2.207}, "bond_order": 0.38, "relaxed_force_constant_N_per_m": 65, "ligand's_intrinsic_charge_e": 0.26}], "angles_degrees": {"C–Ga–C": [116], "C–Ga–N": [101]}, "centre's_charge_e": {"intrinsic": 0.74, "Bader": 1.34}, "dipole_moment_D": 4.17, "highest_filled_level_eV": -6.22, "orbital_gap_eV": 5.83, "zero_point_energy_kJ_per_mol": 833.6, "entropy_at_298_K_J_per_mol_K": 558, "strongest_harmonic_infrared_bands_[cm⁻¹,km/mol]": [[536, 77], [3017, 271], [3022, 192], [3080, 141], [3099, 144]], "atoms_Å": "Ga 0.000 0.000 0.000; C 2.250 -1.834 0.204; C 1.390 -1.147 -0.856; H 2.750 -1.104 0.846; H 1.649 -2.471 0.860; H 3.030 -2.467 -0.229; H 0.928 -1.905 -1.499; H 2.034 -0.545 -1.505; C -1.645 -2.429 0.586; C -1.487 -0.953 0.936; H -0.726 -2.986 0.785; H -1.870 -2.580 -0.473; H -2.444 -2.915 1.154; H -2.435 -0.425 0.781; H -1.291 -0.852 2.009; C -0.262 2.275 1.922; C 0.646 1.691 0.845; H -0.440 1.555 2.724; H -1.245 2.545 1.527; H 0.154 3.176 2.385; H 0.852 2.445 0.075; H 1.627 1.465 1.278; C -1.803 -0.294 -2.399; N -1.040 0.786 -1.781; C -0.051 1.302 -2.723; C -1.939 1.858 -1.364; H -1.131 -1.109 -2.666; H -2.541 -0.668 -1.691; H -2.318 0.056 -3.302; H -0.540 1.734 -3.605; H 0.549 2.070 -2.237; H 0.606 0.494 -3.039; H -2.493 2.261 -2.222; H -2.648 1.475 -0.631; H -1.361 2.659 -0.905"}}, {"species": "GaEt3", "name": "triethylgallium (TEGa)", "formula": "C6H15Ga", "spin": "singlet", "starts_relaxed": {"by the learned potential": 32, "by DFT, until clearly higher": 3}, "in_PBE0-D3(BJ)": {"bonds_to_the_centre": [{"ligand": "Et", "count": 3, "distances_Å": {"Ga–C": 1.974}, "bond_order": 0.86, "relaxed_force_constant_N_per_m": 217, "ligand's_intrinsic_charge_e": -0.29}], "angles_degrees": {"C–Ga–C": [120]}, "centre's_charge_e": {"intrinsic": 0.88, "Bader": 1.28}, "dipole_moment_D": 0.02, "highest_filled_level_eV": -6.82, "orbital_gap_eV": 6.27, "zero_point_energy_kJ_per_mol": 507.6, "entropy_at_298_K_J_per_mol_K": 442, "strongest_harmonic_infrared_bands_[cm⁻¹,km/mol]": [[552, 59], [561, 51], [3028, 222], [3091, 105], [3107, 108]], "atoms_Å": "Ga 0.000 0.000 0.000; C 2.707 -1.187 0.289; C 1.537 -1.037 -0.676; H 3.120 -0.216 0.574; H 2.404 -1.682 1.215; H 3.526 -1.773 -0.138; H 1.160 -2.021 -0.981; H 1.864 -0.566 -1.610; C -1.190 1.542 2.240; C 0.019 0.703 1.844; H -1.132 1.892 3.275; H -2.121 0.979 2.142; H -1.291 2.427 1.607; H 0.126 -0.157 2.516; H 0.945 1.273 1.975; C -1.428 -0.180 -2.598; C -1.562 0.319 -1.164; H -1.241 -1.256 -2.635; H -2.328 0.012 -3.190; H -0.595 0.302 -3.115; H -2.427 -0.145 -0.675; H -1.778 1.393 -1.146"}}, {"species": "NMe3", "name": "trimethylamine", "formula": "C3H9N", "smiles": "CN(C)C", "spin": "singlet"}], "run_times": ["search over shapes, conformers and spins, with the learned potential OrbMol-v2, 3 runs (13 to 35 atoms): 18 to 661 s each on 4 vCPUs (AMD EPYC).", "PBE0-D3(BJ) relaxations and vibrations, in the DFT code (35 atoms): 276 s on 16 vCPUs (AMD EPYC).", "single points in four functionals, with PBE0's charges and bond orders, in the DFT code (35 atoms): 164 s on 16 vCPUs (AMD EPYC).", "PBE0-D3(BJ) relaxations and vibrations, in the DFT code (22 atoms): 119 s on 8 vCPUs (AMD EPYC).", "single points in four functionals, with PBE0's charges and bond orders, in the DFT code (22 atoms): 74 s on 8 vCPUs (AMD EPYC).", "PBE0-D3(BJ) relaxations and vibrations, in the DFT code (13 atoms): 19 s on 4 vCPUs (AMD EPYC).", "single points in four functionals, with PBE0's charges and bond orders, in the DFT code (13 atoms): 40 s on 4 vCPUs (AMD EPYC).", "CCSD(T) in a triple-zeta basis, and MP2 in a quadruple-zeta one, in the DFT code (35 atoms): 72 s on one H200.", "CCSD(T) in a triple-zeta basis, and MP2 in a quadruple-zeta one, in the DFT code (22 atoms): 157 s on 32 vCPUs (AMD EPYC).", "CCSD(T) in a triple-zeta basis, and MP2 in a quadruple-zeta one, in the DFT code (13 atoms): 22 s on 8 vCPUs (AMD EPYC).", "PBE0-D3(BJ) single points of the two unrelaxed fragments, in the DFT code (22 atoms): 10 s on 8 vCPUs (AMD EPYC)."]}